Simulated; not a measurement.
{"formula": "C32H24N2O14Rh2", "space_group": "P-1", "property": "band gap and magnetic moments under pressure", "method": {"name": "r²SCAN+rVV10, from cells of slightly less and more volume with the shape and atoms relaxed, at 0 K", "program": "dft", "known_error": "In our tests of r²SCAN on nine mostly stiff crystals without moments, the gap's dE/d ln V was on average 1.0 eV from the measured one and its dE/dP 7 meV per GPa, though a soft crystal's error per GPa can be many times that, and those tests say nothing of a magnet's slopes."}, "notes": ["Its molecules, chains or layers are only weakly bound to one another, so the modulus, and any slope per GPa, is rough.", "The remaining notes are on the crystal's structure and ground state.", "Where the moments lie on non-metals, the gap in r²SCAN+rVV10 can be far narrower than a hybrid functional's.", "r²SCAN+rVV10 can choose the wrong magnetic order, or give one to a crystal that really has none."], "caution": "Some of these results are doubtful; see the notes after them.", "values": {"gap_slope_with_pressure_meV_per_GPa": -89.2, "gap_slope_with_log_volume_eV": 0.91, "least_direct_gap_slope_with_log_volume_eV": 0.91, "log_moment_slope_with_log_volume": 0.0, "hydrostatic_bulk_modulus_GPa": 10.2}, "structure": {"cell": {"a": 9.475, "b": 10.157, "c": 10.212, "alpha": 76.36, "beta": 63.33, "gamma": 64.52}, "sites": [["N", "2i", 0.1464, 0.4873, 0.01], ["H", "2i", 0.0077, 0.0895, 0.8685], ["H", "2i", 0.0133, 0.3808, 0.8129], ["H", "2i", 0.0621, 0.6795, 0.7679], ["H", "2i", 0.1875, 0.8306, 0.8007], ["H", "2i", 0.2207, 0.0751, 0.6382], ["H", "2i", 0.2407, 0.2281, 0.4085], ["H", "2i", 0.2449, 0.2219, 0.1845], ["H", "2i", 0.2797, 0.3588, 0.831], ["H", "2i", 0.3932, 0.0583, 0.7705], ["H", "2i", 0.3885, 0.6573, 0.5643], ["H", "2i", 0.4218, 0.9636, 0.1186], ["H", "2i", 0.4117, 0.8066, 0.3309], ["Rh", "2i", 0.3764, 0.4897, 0.0053], ["C", "2i", 0.0081, 0.4343, 0.8962], ["C", "2i", 0.0168, 0.2089, 0.2005], ["C", "2i", 0.0547, 0.877, 0.8162], ["C", "2i", 0.0447, 0.9792, 0.1461], ["C", "2i", 0.154, 0.4217, 0.9064], ["C", "2i", 0.1885, 0.153, 0.1759], ["C", "2i", 0.216, 0.9211, 0.1249], ["C", "2i", 0.288, 1.0091, 0.1383], ["C", "2i", 0.3041, 0.1355, 0.5962], ["C", "2i", 0.3155, 0.2206, 0.4665], ["C", "2i", 0.3198, 0.7666, 0.0864], ["C", "2i", 0.4023, 0.1253, 0.6691], ["C", "2i", 0.4269, 0.295, 0.4081], ["C", "2i", 0.4451, 0.3798, 0.2655], ["C", "2i", 0.4745, 0.7154, 0.5184], ["C", "2i", 0.4874, 0.7996, 0.388], ["O", "2i", 0.0598, 1.0094, 0.498], ["O", "2i", 0.089, 0.6108, 0.489], ["O", "2i", 0.1927, 0.6672, 0.4229], ["O", "2i", 0.2436, 0.6952, 0.076], ["O", "2i", 0.3374, 0.4011, 0.2135], ["O", "2i", 0.4307, 0.5774, 0.7957], ["O", "2i", 0.4758, 0.7169, 0.0662]], "relaxed_in": "r²SCAN+rVV10", "starting_structure": "a measured one from the Crystallography Open Database"}, "ground_state": {"method": "r²SCAN+rVV10", "program": "dft", "energy_above_hull_meV_per_atom": 377, "band_gap_eV": 0.54, "magnetic_order": "ferromagnetic", "kind_of_order_is_decided_in_this_method": false}, "notes_on_the_results": {"notes": ["With 2% less and more volume (steps of 0.02 in ln V), and the shape and atoms relaxed, in the same magnetic order, the pressure changes by +0.22 and −0.19 GPa, which is a bulk modulus of 10.2 GPa. Each 1% of volume changes a by 0.09%, b by 0.39% and c by 0.52%, and the angles too.", "The r²SCAN+rVV10 gap changes by −20 meV when squeezed and by +17 meV when stretched, so dE/d ln V is 0.91 eV and dE/dP is −89.2 meV per GPa.", "The gap stays direct, so the least direct gap has nearly the same slope.", "The integral of the spin density's size, which is 0.08 μB per atom, changes by +0.01% when squeezed and by −0.01% when stretched, so d ln m/d ln V is 0.00. The net moment doesn't change.", "Its elastic constants didn't settle whether the structure is mechanically stable, and these results are for it with its symmetry kept.", "A slope of under 1 eV in the volume is within the method's error, so even its sign is unsure.", "The remaining notes are on the crystal's structure and ground state.", "Its volume ends 5% smaller than in the measured structure from which it began. The calculation leaves out thermal and zero-point expansion.", "The magnetic order is undecided, since the lowest states are too close to rank with confidence."]}, "run_times": {"this_property": ["r²SCAN+rVV10 relaxation in a fixed cell, 11 runs (74 atoms, 4×4×4 k-mesh, spin-polarised): from 66 s (2 steps) to 9.2 min (14 steps) on 16 vCPUs, summing to 55 min.", "r²SCAN+rVV10 single point with band energies, 3 runs (74 atoms, 4×4×4 k-mesh, bands at 70 k-points, spin-polarised): 3.0 to 3.5 min each on 16 vCPUs (Intel Xeon), summing to 9.7 min.", "Together these used 17 vCPU-hours."]}}